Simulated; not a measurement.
{"formula": "La4SnSbTe2", "space_group": "P2/m", "property": "Bader charges", "method": {"name": "r²SCAN+rVV10, with Bader's analysis of the density", "program": "our DFT code", "known_error": "In our tests on over 100 crystals, our DFT code's and VASP's mean charges of an element differed by 0.01 e in the median, and by about 0.3 e at most, in perchlorates, where our DFT code's match a calculation with all the electrons."}, "notes": ["A Bader charge is not an oxidation state: in a salt it's usually smaller, and in an alloy it also counts how the atoms share the space.", "Our own script averages the atoms' charges, and gives any maximum of the density on a bond between two like atoms of a non-metal or metalloid to those atoms.", "Electrons between the atoms, as in an electride, count as an atom's unless the density has a maximum there.", "The values leave out spin–orbit coupling."], "structure": {"cell": {"a": 7.979, "b": 4.613, "c": 7.988, "beta": 109.5}, "sites": [["La", "2m", 0.2399, 0, 0.7489], ["La", "2n", 0.2399, 0.5, 0.2447], ["Sn", "1a", 0, 0, 0], ["Sb", "1f", 0, 0.5, 0.5], ["Te", "1e", 0.5, 0.5, 0], ["Te", "1g", 0.5, 0, 0.5]], "relaxed_in": "r²SCAN+rVV10", "starting_structure": "a calculated one from the Alexandria database"}, "values": {"mean_charges_e": {"La": 1.55, "Sn": -1.79, "Sb": -1.68, "Te": -1.36}, "mean_basin_volumes_Å3": {"La": 24.9, "Sn": 44.7, "Sb": 44.4, "Te": 44.3}}, "ground_state": {"method": "r²SCAN+rVV10", "program": "our DFT code", "energy_above_hull_meV_per_atom": 2, "magnetic_order": "none"}, "run_times": {"this_property": ["Our DFT code, r²SCAN+rVV10 single point with Bader charges (8 atoms, 336 k-points): 21 s on 16 vCPUs (AMD EPYC)."]}}